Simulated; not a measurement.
{"formula": "Ti6Co16Si7", "space_group": "Fm-3m", "property": "surface energy and work function", "of": {"face": "(1 0 0)", "terminations": ["4 Co, with 4 Co at 0.58 Å and Ti at 0.97 Å beneath it as cut", "Ti4Si3, with 4 Co at 1.32 Å beneath it as cut"]}, "method": {"name": "r²SCAN on a slab", "program": "dft", "known_error": "In our r²SCAN tests on four faces of Fe and Ni, work functions were 0.25 to 1.0 eV too low, and Fe's mean surface energy matched measurement; other magnets' are untested."}, "notes": ["The slab was started in the crystal's magnetic order, and no other was tried at the face.", "The surface stress is rough: in our test on one face of a metal, it went from 0.8 to 1.9 N/m with the mesh and the thickness.", "The moments are sizes, for each element's outermost atoms, however deep those lie. Each is within a sphere whose radius is about 0.4 of its atom's shortest bond, so a change in that bond at the face changes the value by that alone.", "The cut breaks 26.1 Ti–Co (2.69 to 2.70 Å), 19.6 Co–Si (2.26 to 2.44 Å), 6.5 Co–Co (2.63 Å), 6.5 Ti–Si (2.81 Å) and 6.5 Ti–Ti (3.23 Å) bonds per nm², for the two new faces together.", "The slab's two sides differ, so its energy and stress are their means, and any pair of numbers is in the order of the terminations.", "The slab is bare and stoichiometric. A learned potential (PET-OMat) chose its cut and starting positions, from which r²SCAN relaxed it, with its middle held. A reconstruction may have been missed, and no other thickness was tried.", "The remaining notes are on the crystal's structure and ground state.", "r²SCAN puts the magnetic metals Cr, Fe and Co too low in energy beside many of their compounds, so one that has been made can seem unstable, most of all where that element is among its competing phases.", "r²SCAN can give a metal moments that are too large, or that the real one lacks, and can choose the wrong order."], "values": {"mean_surface_energy_J_per_m2": 2.48, "work_function_eV": [4.48, 3.89], "mean_tensile_surface_stress_averaged_over_directions_N_per_m": 1.4, "outer_atoms_move_out_from_slab_middle_A": [{"Co": -0.04}, {"Ti": -0.19, "Si": {"least": -0.06, "greatest": 0.14}}], "moment_within_spheres_of_topmost_atoms_μB": [{"Co": 1.81}, {"Co": 1.04}], "their_moment_within_spheres_in_the_crystal_μB": [{"Co": 0.74}, {"Co": 0.74}]}, "structure": {"cell": {"a": 11.077}, "sites": [["Ti", "24e", 0.2938, 0, 0], ["Co", "32f", 0.1188, 0.1188, 0.1188], ["Co", "32f", 0.3292, 0.3292, 0.3292], ["Si", "4a", 0, 0, 0], ["Si", "24d", 0, 0.25, 0.25]], "relaxed_in": "r²SCAN", "starting_structure": "a calculated one from the Materials Project", "slab": {"atoms": 58, "thickness_A": 11.1, "surface_cell": {"a": 7.83, "b": 7.83, "gamma": 90.0}}}, "ground_state": {"method": "r²SCAN", "program": "dft", "energy_above_hull_meV_per_atom": 69, "magnetic_order": "antiferromagnetic"}, "run_times": {"this_property": ["The learned potential PET-OMat, first guess at the structure, which DFT may not use (29 atoms): 13 s on 4 vCPUs (AMD EPYC).", "The learned potential PET-OMat, screening and relaxations of candidate slabs, 3 runs (at most 96 atoms): from 48 s (1 face) to 2.4 min (3 faces) on 16 vCPUs, summing to 4.2 min.", "r²SCAN relaxation in a fixed cell, 4 runs (spin-polarised, cell with vacuum, 6 steps): from 4.7 min (58 atoms, 25 k-points) to 19 min (87 atoms, 20 k-points) on 16 vCPUs (Intel Xeon), summing to 39 min.", "r²SCAN single point, 7 runs (spin-polarised): from 83 s (58 atoms, 49 k-points, cell with vacuum) to 6.2 min (29 atoms, 595 k-points) on 16 vCPUs, summing to 23 min.", "Together these used 18 vCPU-hours.", "These runs were for 4 cuts of its faces together."]}}